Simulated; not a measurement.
{"formula": "NiWO4", "space_group": "C2/m", "property": "phonon spectrum", "method": {"name": "harmonic phonons by finite displacements in r²SCAN+U", "program": "The DFT code for the forces and phonopy 4.13 for the interpolation, with our own scripts for the force constants and sums", "known_error": "In our tests of r²SCAN on magnetic insulators, mostly with a U, the highest optical frequency at Γ, without any longitudinal shift, was typically 1% from the measured one and at worst 35% (17 crystals), and the entropy, which lacks the spins' part, up to 22% too low (4)."}, "notes": ["The force constants are from frozen waves at 6 distinct wavevectors, on a superlattice that is at least 13 Å across.", "The LO–TO splitting is from Born charges and ε∞ found by perturbation theory with PBEsol+U, on the crystal as relaxed in PBEsol+U, with a U of 6.2 eV on Ni and 6.2 eV on W, so the longitudinal modes and the highest frequency are less sure than the rest.", "The optical frequencies at Γ are without the shift of the longitudinal modes.", "The sums over the modes are given whether or not the crystal survives to each temperature, and leave out anharmonicity, thermal expansion and the spins' part.", "An instability between the calculated wavevectors could be missed, as could a weak one to a uniform strain.", "The Debye temperature is that of a Debye spectrum with the same mean frequency, and can lie far from the usual one, which rests on the sound waves.", "The dispersion's lines are in the reciprocal axes of the conventional cell, and run from Γ up to the wave that doubles the primitive cell. A point with * is interpolated, which is least sure for the lowest branches, and can make a real mode imaginary. At ζ = 0 the longitudinal modes have their shift for that direction.", "Wavevectors q are in the reciprocal axes of the conventional cell.", "The values leave out spin–orbit coupling.", "The remaining notes are on the crystal's structure and ground state.", "In our tests on oxides of divalent Mn or Ni, the gap in r²SCAN with a U was mostly too narrow, by up to 1.8 eV.", "r²SCAN+U can choose the wrong magnetic order, or give one to a crystal that really has none."], "caution": "The crystal's structure or ground state is in some doubt; see the notes after the results.", "values": {"has_imaginary_modes": false, "highest_frequency_cm-1": 1049, "optical_frequencies_at_gamma_cm-1": [77, 94, 95, 105, 117, 133, 135, 146, 152, 162, 176, 182, 193, 196, 200, 210, 211, 224, 225, 228, 238, 242, 250, 253, 253, 260, 261, 263, 270, 275, 276, 286, 302, 308, 334, 336, 344, 362, 367, 371, 376, 382, 388, 390, 394, 396, 400, 425, 425, 426, 445, 452, 513, 580, 621, 639, 685, 715, 731, 733, 756, 919, 935, 956, 956, 988, 995, 1000, 1013], "highest_longitudinal_frequency_at_gamma_cm-1": 1040, "frequencies_at_zone_boundary_cm-1": {"q = (1/2, 1/2, 0)": [48, 55, 79, 95, 102, 113, 116, 124, 131, 135, 152, 153, 158, 169, 185, 186, 198, 201, 212, 213, 217, 224, 227, 230, 239, 241, 243, 245, 255, 260, 264, 268, 280, 280, 288, 300, 308, 336, 347, 350, 362, 363, 370, 373, 383, 385, 397, 398, 400, 421, 426, 431, 449, 452, 470, 514, 580, 622, 636, 686, 716, 721, 745, 761, 920, 929, 955, 982, 987, 1007, 1012, 1037], "q = (0, 0, 1/2)": [55, 60, 66, 69, 87, 101, 111, 122, 129, 151, 156, 156, 158, 182, 195, 198, 207, 211, 215, 218, 218, 223, 227, 234, 242, 251, 255, 256, 257, 259, 268, 269, 271, 276, 283, 286, 300, 331, 335, 338, 352, 363, 370, 370, 378, 384, 394, 400, 403, 406, 422, 425, 428, 430, 467, 516, 652, 674, 675, 702, 724, 732, 752, 754, 923, 929, 958, 965, 988, 995, 1006, 1012], "q = (1, 0, 0)": [73, 84, 105, 107, 107, 108, 121, 125, 127, 141, 141, 149, 160, 167, 179, 179, 200, 204, 205, 213, 224, 229, 232, 232, 235, 240, 241, 242, 247, 256, 262, 266, 270, 284, 292, 302, 307, 336, 349, 358, 360, 360, 366, 379, 392, 392, 395, 400, 416, 423, 424, 428, 429, 457, 466, 515, 580, 621, 634, 685, 714, 721, 733, 777, 907, 921, 983, 984, 988, 994, 1007, 1049], "q = (1/2, 1/2, 1/2)": [74, 77, 85, 88, 97, 98, 117, 125, 134, 140, 153, 154, 166, 170, 196, 198, 208, 210, 217, 218, 222, 223, 230, 231, 236, 237, 245, 246, 253, 257, 263, 266, 267, 275, 280, 294, 298, 334, 346, 347, 360, 366, 373, 374, 386, 388, 394, 402, 406, 409, 424, 426, 429, 437, 460, 514, 646, 652, 662, 679, 707, 718, 748, 754, 923, 923, 968, 976, 996, 998, 1013, 1021], "q = (1, 0, 1/2)": [83, 92, 94, 103, 109, 110, 114, 119, 126, 135, 138, 153, 154, 163, 183, 206, 207, 214, 214, 219, 219, 228, 230, 234, 238, 241, 242, 243, 250, 254, 255, 255, 258, 276, 285, 303, 305, 335, 345, 361, 368, 368, 385, 385, 388, 392, 392, 393, 409, 410, 415, 424, 436, 442, 454, 513, 636, 641, 647, 672, 699, 707, 759, 759, 910, 917, 982, 982, 987, 990, 1029, 1030]}, "dispersion_cm-1": {"(ζ, 0, 0)": {"ζ = 0": [0, 0, 0, 77, 94, 95, 105, 117, 133, 135, 146, 152, 162, 176, 183, 193, 198, 200, 211, 212, 225, 225, 228, 238, 242, 250, 253, 253, 260, 261, 263, 270, 275, 284, 286, 302, 308, 334, 336, 344, 362, 371, 374, 376, 382, 390, 394, 396, 399, 425, 425, 426, 445, 450, 466, 513, 580, 621, 639, 686, 715, 731, 738, 756, 919, 935, 956, 978, 988, 1000, 1013, 1040], "ζ = 1/2*": [46, 65, 87, 91, 97, 107, 112, 122, 127, 131, 143, 149, 152, 165, 178, 184, 201, 202, 219, 221, 224, 229, 231, 232, 237, 243, 244, 248, 256, 260, 260, 266, 275, 281, 285, 300, 314, 336, 337, 359, 363, 370, 371, 379, 379, 390, 396, 399, 406, 419, 420, 430, 432, 457, 468, 514, 581, 622, 636, 686, 714, 724, 732, 775, 917, 922, 972, 977, 988, 995, 1013, 1044], "ζ = 1": [73, 84, 105, 107, 107, 108, 121, 125, 127, 141, 141, 149, 160, 167, 179, 179, 200, 204, 205, 213, 224, 229, 232, 232, 235, 240, 241, 242, 247, 256, 262, 266, 270, 284, 292, 302, 307, 336, 349, 358, 360, 360, 366, 379, 392, 392, 395, 400, 416, 423, 424, 428, 429, 457, 466, 515, 580, 621, 634, 685, 714, 721, 733, 777, 907, 921, 983, 984, 988, 994, 1007, 1049]}, "(0, ζ, 0)": {"ζ = 0": [0, 0, 0, 77, 94, 95, 105, 117, 133, 135, 146, 152, 162, 176, 183, 193, 196, 200, 210, 214, 224, 226, 228, 238, 244, 250, 253, 254, 260, 261, 263, 270, 275, 276, 286, 302, 308, 336, 336, 362, 364, 367, 371, 376, 382, 388, 390, 394, 400, 425, 425, 426, 445, 452, 466, 513, 580, 621, 639, 685, 722, 731, 733, 756, 919, 935, 956, 972, 995, 1000, 1013, 1039], "ζ = 1/2*": [45, 63, 91, 92, 103, 108, 109, 122, 128, 133, 142, 146, 154, 171, 187, 197, 197, 202, 214, 224, 224, 228, 229, 231, 233, 242, 244, 249, 251, 253, 264, 266, 271, 280, 290, 300, 302, 341, 342, 359, 360, 364, 371, 378, 381, 388, 394, 405, 408, 419, 424, 430, 441, 452, 465, 514, 580, 621, 636, 685, 716, 733, 733, 760, 921, 923, 969, 981, 994, 995, 1006, 1044], "ζ = 1": [73, 84, 105, 107, 107, 108, 121, 125, 127, 141, 141, 149, 160, 167, 179, 179, 200, 204, 205, 213, 224, 229, 232, 232, 235, 240, 241, 242, 247, 256, 262, 266, 270, 284, 292, 302, 307, 336, 349, 358, 360, 360, 366, 379, 392, 392, 395, 400, 416, 423, 424, 428, 429, 457, 466, 515, 580, 621, 634, 685, 714, 721, 733, 777, 907, 921, 983, 984, 988, 994, 1007, 1049]}, "(0, 0, ζ)": {"ζ = 0": [0, 0, 0, 77, 94, 95, 105, 117, 133, 135, 146, 152, 162, 177, 183, 193, 198, 200, 210, 211, 225, 226, 228, 238, 242, 251, 253, 253, 261, 263, 270, 273, 275, 282, 286, 302, 308, 334, 336, 344, 362, 370, 371, 376, 382, 390, 394, 396, 398, 404, 425, 425, 426, 445, 459, 513, 621, 639, 684, 715, 731, 733, 746, 756, 919, 935, 956, 965, 988, 1000, 1001, 1013], "ζ = 1/4*": [31, 33, 67, 81, 86, 88, 104, 121, 131, 143, 150, 157, 160, 179, 186, 198, 203, 208, 210, 214, 224, 225, 228, 229, 243, 249, 251, 260, 261, 263, 264, 273, 275, 280, 282, 294, 305, 333, 336, 341, 358, 363, 369, 378, 383, 389, 389, 398, 401, 403, 423, 424, 428, 437, 464, 515, 635, 652, 684, 710, 728, 733, 749, 755, 921, 933, 957, 965, 988, 996, 1005, 1012], "ζ = 1/2": [55, 60, 66, 69, 87, 101, 111, 122, 129, 151, 156, 156, 158, 182, 195, 198, 207, 211, 215, 218, 218, 223, 227, 234, 242, 251, 255, 256, 257, 259, 268, 269, 271, 276, 283, 286, 300, 331, 335, 338, 352, 363, 370, 370, 378, 384, 394, 400, 403, 406, 422, 425, 428, 430, 467, 516, 652, 674, 675, 702, 724, 732, 752, 754, 923, 929, 958, 965, 988, 995, 1006, 1012]}}, "density_of_states": {"bin_width_cm-1": 100, "percent_of_modes": [6, 16, 27, 16, 10, 2, 5, 6, 0, 8, 3]}, "mean_frequency_cm-1": 391, "mean_frequency_by_element_cm-1": {"Ni": 227, "W": 205, "O": 479}, "debye_temperature_of_the_mean_frequency_K": 750, "widest_gap_cm-1": 125, "branch_groups": [{"branches": 37, "range_cm-1": [0, 315], "kinetic_energy_percent": {"O": 40, "Ni": 31, "W": 28}}, {"branches": 18, "range_cm-1": [330, 470], "kinetic_energy_percent": {"O": 94}}, {"branches": 1, "range_cm-1": [513, 516], "kinetic_energy_percent": {"O": 98}}, {"branches": 8, "range_cm-1": [580, 782], "kinetic_energy_percent": {"O": 95}}, {"branches": 2, "range_cm-1": [907, 935], "kinetic_energy_percent": {"O": 92}}, {"branches": 6, "range_cm-1": [950, 1049], "kinetic_energy_percent": {"O": 95}}], "zero_point_energy_meV_per_atom": 72.7, "vibrational_free_energy_meV_per_atom": {"50 K": 73, "100 K": 71, "200 K": 62, "298 K": 46, "600 K": -38, "1000 K": -204}, "vibrational_entropy_J_per_K_mol_atoms": {"50 K": 1.1, "100 K": 4.5, "200 K": 12.4, "298 K": 19.0, "600 K": 33.6, "1000 K": 45.5}, "isochoric_heat_capacity_J_per_K_mol_atoms": {"50 K": 2.6, "100 K": 7.8, "200 K": 14.8, "298 K": 18.4, "600 K": 22.7, "1000 K": 24.0}, "isochoric_specific_heat_at_298_K_J_per_g_K": 0.361, "mean_on_site_force_constant_N_per_m": {"Ni": 197, "W": 872, "O": 285}, "rms_displacement_along_one_axis_at_298_K_Å": {"Ni": 0.068, "W": 0.06, "O": 0.086}, "rms_displacement_along_one_axis_at_0_K_Å": {"Ni": 0.038, "W": 0.027, "O": 0.056}, "rms_displacement_by_axis_at_298_K_Å": {"Ni": {"a": 0.067, "b": 0.069, "c": 0.066}, "W": {"a": 0.061, "b": 0.06, "c": 0.058}, "O": {"a": 0.085, "b": 0.086, "c": 0.086}}}, "measured": ["Measured on NiWO4 (P2/c): heat capacity 121.6 J/(mol K) (298 K).", "Measured on NiWO4 (P2/c): heat capacity 121.6 J/(mol K), or 20.27 J/(K·mol of atoms) (298 K).", "Measured on NiWO4 (P2/c): heat capacity 29.1 cal/(mol K).", "Measured on NiWO4 (wolframite, monoclinic, P2/c): highest zone-centre phonon 891 cm⁻¹ (powder, Raman).", "Measured on NiWO4 (P2/c): highest zone-centre phonon 887 cm⁻¹ (powder, Raman scattering).", "Measured on NiWO4 (monoclinic, P2/c): standard entropy 118 J/(mol K) (298 K).", "Measured on NiWO4 (P2/c): standard entropy 28.2 cal/(mol K) (298 K)."], "structure": {"cell": {"a": 9.634, "b": 8.781, "c": 7.724, "beta": 114.43}, "sites": [["Ni", "4g", 0, 0.1876, 0], ["Ni", "4i", 0.1873, 0, 0.3429], ["W", "4h", 0, 0.2152, 0.5], ["W", "4i", 0.2159, 0, 0.8631], ["O", "4i", 0.1516, 0, 0.0627], ["O", "4i", 0.1501, 0, 0.5866], ["O", "8j", 0.0049, 0.1503, 0.7392], ["O", "8j", 0.1564, 0.3369, 0.5768], ["O", "8j", 0.162, 0.3439, 0.0794]], "relaxed_in": "r²SCAN+U (U = 2.4 eV on Ni and 3 eV on W)", "starting_structure": "a guess, made by putting other elements into another crystal's structure, and relaxing or resizing it with learned potentials"}, "ground_state": {"method": "r²SCAN+U", "program": "dft", "energy_above_hull_meV_per_atom": 35, "magnetic_order": "ferromagnetic", "kind_of_order_is_decided_in_this_method": false}, "notes_on_the_results": {"notes": ["The zone's boundary is listed only where a wave doubles the cell. The softest mode there has 64% of its kinetic energy on W, 19% on O and 18% on Ni, and moves the atoms mostly along c. O moves furthest.", "The forces are those of its calculated ferromagnetic order at 0 K.", "The remaining notes are on the crystal's structure and ground state.", "The crystal lies 35 meV per atom above another structure of this formula, a measured one (COD 8103678) in space group P2/c.", "The magnetic order is undecided, since the lowest states are too close to rank with confidence.", "The gap depends on the order: in r²SCAN+U and on the same k-points, another state, with opposed spins and no net moment, has a gap that is 0.25 eV wider."]}, "run_times": {"this_property": ["r²SCAN+U single point, 177 runs (spin-polarised): from 17 s (24 atoms, 4×4×4 k-mesh) to 3.3 min (48 atoms, 32 k-points) on 16 vCPUs, summing to 3.0 h.", "PBEsol+U single point (24 atoms, 36 k-points, spin-polarised): 26 s on 4 vCPUs (Intel Xeon).", "PBEsol+U single point (24 atoms, 147 k-points, spin-polarised): 20 s on 16 vCPUs (AMD EPYC).", "PBEsol+U relaxation (24 atoms, 36 k-points, spin-polarised, 7 steps): 15 s on 16 vCPUs (AMD EPYC).", "PBEsol+U single point with band energies, 3 runs (24 atoms, 147 k-points, spin-polarised): from 22 s (bands at 15 k-points) to 44 s (bands at 92 k-points) on 16 vCPUs (AMD EPYC), summing to 95 s.", "PBEsol+U DFPT permittivity and Born charges with their ground state (24 atoms, 36 k-points, further k-points of its own for the field's response, spin-polarised): 61 s on 16 vCPUs (AMD EPYC).", "phonopy, phonon spectrum and thermal properties from given force constants (24 atoms): 21 s on 4 vCPUs (Intel Xeon).", "phonopy, phonon density of states from given force constants (24 atoms): 6 s on 4 vCPUs (Intel Xeon).", "phonopy, phonon dispersion from given force constants (24 atoms): 2 s on 4 vCPUs (Intel Xeon).", "Together these used 49 vCPU-hours."]}}